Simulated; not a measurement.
{"title": "Selective deposition: HfCp₂Me₂ [bis(cyclopentadienyl)dimethylhafnium] on a layer of the inhibitor Si(nPr)(OMe)₃ [trimethoxy(propyl)silane] on amorphous HfO₂ with 6.7 OH per nm²", "layer": {"each_molecule_binds_by": "Si(nPr)(OMe)₃ + H* → SiC₅H₁₃O₂* + CH₄O", "molecules_in_the_full_cell": 3, "molecules_per_nm2": 2.5, "note": "The layer is taken as given here, whether or not it would form and last at a process's temperature."}, "notation": "A star marks what is bound to the surface, and an inhibitor's group is written as its formula in square brackets.", "series": [{"series": "Selective deposition: HfCp₂Me₂ [bis(cyclopentadienyl)dimethylhafnium] on a layer of Si(nPr)(OMe)₃ [trimethoxy(propyl)silane] on each surface", "what_changes": "the surface"}, {"series": "Selective deposition: each precursor on a layer of Si(nPr)(OMe)₃ [trimethoxy(propyl)silane] on amorphous HfO₂ with 6.7 OH per nm²", "what_changes": "the precursor"}, {"series": "Selective deposition: HfCp₂Me₂ [bis(cyclopentadienyl)dimethylhafnium] on a layer of each inhibitor on amorphous HfO₂ with 6.7 OH per nm²", "what_changes": "the inhibitor"}], "method": {"slab": "The slab was cut from a glass that the learned potential PET-MAD-S 1.6 quenched from the melt, and that r²SCAN+rVV10 relaxed to zero stress. Its lower part is held, and carries three split water molecules. That potential placed the water, and annealed the slab, and r²SCAN+rVV10 then chose among several forms. Learned potentials proposed the layer's packing. For this record DFT relaxed all but the 49 held atoms of the slab's 165 (Hf₂₈Si₃C₁₅H₅₀O₆₉), in a periodic cell of 11.05 by 10.82 Å at 92° (1.19 nm²) that is 35 Å high. Those atoms and that height are the full layer's.", "dft": "Plane-wave PAW DFT, with a cutoff of 540 eV (around which the plane waves fade out), the Γ point alone, Gaussian smearing of 0.01 eV and a dipole correction. Each gas is one molecule in a box, at the same cutoff. Structures were converged on r²SCAN+rVV10's own forces, to 0.05 eV/Å, or at worst 0.1, unless a doubt says otherwise, by our optimiser, in which a learned potential only chooses the next point. Each energy is then a single point with a search for lower electronic states, magnetic ones included. The values in HSE06-D3(BJ), optB88-vdW, rev-vdW-DF2 and ωB97M-V are such single points on r²SCAN+rVV10's structures, and not those methods' own minima or saddles.", "search": "The structures were proposed by the potential PET-MAD (PET-MAD-S 1.6, learned from r²SCAN without spin), with D3(BJ) added. For binding, the whole precursor was dropped on the layer from up to 30 starts, and the lowest were briefly annealed with the layer. A reaction's own start counts as bound too, unless the potential's way in to it has a hump that would hinder it. A lower start behind such a hump is noted, or listed as a reaction if it binds by over 1.8 eV. Each search's energies count from the lowest, in DFT, of a few forms of the layer alone, among them any lower one that it had itself made. These reactions were searched, unless a note says otherwise: the sort that is fastest on the clean face and up to two others, at the roomiest places that the layer leaves, and the likeliest of a few sorts of attack on the inhibitor. For each, the precursor was lowered into the layer from up to 30 starts, held with its bonds half made, and annealed. The lowest structures were climbed to saddles, or scanned along those bonds. Where the top was low, the precursor was also drawn back out by stages, to look for a higher point on its way in. DFT then converged the best path's top and its products, but didn't follow the path between them. A saddle has a negative curvature in DFT along the reacting bonds, and may have soft unstable motions besides. Where none was reached, the top is a structure that springs held, without the springs' energy, which can lie above or below the true saddle. Where the way in has a top too, the values are for the one whose free energy at 500 K is estimated to be higher, and each rate takes whichever is higher by its own method and temperature. One search or more was repeated with springs that keep the face's reacting atoms or the attacked inhibitor in place, as its first path had strayed. That can also bar a real path, such as one that pulls an atom out of the face. A second learned potential also annealed some of the best structures, and its structure is used where DFT found that clearly lower. A lower pose or path, or another reaction altogether, may exist.", "states": "All of these are r²SCAN+rVV10's, unless a key names another method. An atom's number is its place in the cell, and a bonded neighbour is any atom within about 1.3 times the sum of the covalent radii, which at a saddle can be a mere contact. Energies count from the surface before the step, with any arriving gas far away. A slab's gap and edges are those of the whole thin slab at its k-points, surface states and underside included, so they aren't the material's own. The dipole is the whole cell's, and is positive where its positive end is on top. The room above a site is the mean distance to the inhibitors' nearest heavy atom from points 1.5, 3 and 4.5 Å above it, each counted up to 6 Å. Positions are those of the precursor and the atoms that hold it, with the vacuum along +z.", "rates": "Rates are by transition-state theory, from each named method's energies on r²SCAN+rVV10's structures, with a value for each temperature. The spread is the range of the methods' logarithms. rev-vdW-DF2 and optB88-vdW are close kin, so their agreement shows little. Gases are ideal, with their translation, rigid rotation, symmetry number and spin. Calculated vibrations are r²SCAN+rVV10's harmonic ones, of the whole molecule and of the surface's light atoms that it engages. A small imaginary one counts as real, and any under 50 cm⁻¹ is raised to that. Estimated vibrations come from a rule of ours, which turns a gas's rigid motions into soft vibrations and is fitted to calculated ones, so their prefactors are only typical ones. On 919 calculated states, most of them outside that fit, it misses the free energy's thermal part by 12% on average (about 13-fold in a rate at 280 °C), and by far more with bulky ligands, so it's shifted to match a like calculated state where there is one. For a bulky precursor that is bonded or reacting on an insulator's layer, that shift instead comes from fits of ours to how tightly its structure is held, made on about 4,000 calculated states. With each face left out in turn, they miss those states' thermal part by 5% on average (about threefold in a rate at 250 °C). They're less sure in the most crowded states, and at a top that is no saddle. Every site is taken to cover 0.2 nm², to match the calculated one, to ignore its neighbours and to trap each molecule that strikes it while it's empty. Desorption follows from that by detailed balance. “At once” marks a constant over kT/h, about 10¹³ s⁻¹, where this theory fails and no spread is given. A reaction's rate is how fast an unreacted site is converted for good, if that were its only reaction. A product can fall back until its by-product leaves, or until a further step uses it up, which is assumed to take a second. Only the time that a site spends unreacted is counted, so a rate can exceed that step's. The rate includes the wait for a molecule, so it can't exceed the collisions, and methods that all reach that limit may still differ on the barrier. Tunnelling, other conformers and a weakly bound molecule's free gliding are left out, so the spread isn't the whole error. These are single steps on an ideal face, and not rates of growth."}, "known_errors": ["This method's transition states missed our check against measurements: r²SCAN+rVV10 put 18 of 19, mostly of small molecules on silicon and metals, lower against the gas than experiments do, and was off by 0.38 eV on average (76% of their mean size, or 3.7 decades in a rate at 250 °C), and rev-vdW-DF2 by 0.30 eV (59%). A second check judged r²SCAN+rVV10's mean errors by pass marks that we fixed beforehand. Its measurements are mostly of small molecules, and its desorptions mostly of weakly bound ones, near 200 K. The 55 free-energy barriers to desorption from metals were 22% off, mostly too high, which passes, but is no better than guessing one value for all (rev-vdW-DF2 was 30% off, mostly too low, and misses). Without Au and Ag r²SCAN+rVV10's error is 32%, which would miss. The 31 on bare oxides and graphite were 18% off, which passes (rev-vdW-DF2 was 29% off, and misses). The 20 prefactors of desorption were 1.5 decades off, mostly too high, which only just passes, but is no better than guessing one value for all. The 16 free-energy barriers to a first reaction on metals were 26% off, mostly too low, which misses (rev-vdW-DF2 was 26% off, mostly too low, and misses). The 14 free-energy barriers to a layer's decomposition on metals were 51% off, mostly too high, which misses, and is no better than guessing one value for all (rev-vdW-DF2 was 50% off, and misses). The worst was four times too high, in a perfect layer that left its fragments no free site, and 3 more layers gave no value. The 10 chances that a precursor reacts at a collision were 4.2 decades off, too high in 8, which misses, and is no better than guessing one value for all (rev-vdW-DF2 was 4.0 decades off, too high in 8, and misses). About half of those references are our estimates from the dose that saturates a face, whereas the calculation is for its best site. The 12 chances that H₂ or CH₄ reacts at a collision with a metal were 1.6 decades off, too high in 12, which passes (rev-vdW-DF2 was 1.0 decades off, too high in 10, and passes). The 43 full layers' densities were 27% off, which misses. On metals the outcome was right for 42 of 43 molecules that react on heating, and 18 of 27 that leave whole, which misses. Another 5 of its slowest cases hadn't ended. No rate was checked for a precursor of Mo, Ru or Hf, on a native oxide, or for any precursor on a layer.", "The layer is one packing in a small periodic cell, on an ideal slab, and a missing molecule repeats in every cell. A real layer has a range of gaps, and boundaries and dirt, and can spread aside to make room. A co-reactant can also change it, as by hydrolysing a silane's remaining ligands. So these numbers don't say whether a real film grows. No barrier in a layer has been checked against a measurement.", "Forty cases on layers were searched again, from another seed and with twice the effort. In r²SCAN+rVV10, 76 bound states moved by 0.06 eV on average (5% of the binding), and three were lower by 0.2 to 0.9 eV. 126 reactions' tops moved by 0.15 eV (13% of their mean distance from the gas's level): 12 were lower by 0.2 to 1.3 eV, and 14 higher by 0.2 to 1.0. So the fastest rate at 250 °C moved over a hundredfold on 17 of 75 faces. Both searches share their potentials and their rules for sites, and can miss the same path.", "Outside the rates, energies are electronic ones, extrapolated to no smearing, with no zero-point, thermal or entropy terms and no spin–orbit coupling. They hold for this slab and coverage, and the slab's size wasn't varied for this case.", "These are calculated steps on ideal slabs, and no forecast of whether or where a film grows, even where the methods agree. A rule that we built on such steps called 22 of 50 published cases of selective deposition rightly (44%), where always saying “no selectivity” gets 25."], "doubts": ["This is one patch of 1.2 nm² of one glass, whose sites differ from each other and from other patches'."], "on_the_full_layer": {"the_layer_alone": {"room_above_the_roomiest_site_Å": 3.0, "gap_eV": {"r²SCAN+rVV10": 4.29, "HSE06-D3(BJ)": 4.88}, "band_edges_from_the_vacuum_eV": {"r²SCAN+rVV10": {"highest_filled": -4.86, "lowest_empty": -0.58}, "HSE06-D3(BJ)": {"highest_filled": -5.52, "lowest_empty": -0.64}}, "dipole_e_Å": 0.98}, "binding": {"value": {"quantity": "adsorption energy of the whole precursor, which is negative where it binds", "eV": {"r²SCAN+rVV10": -0.66, "HSE06-D3(BJ)": -0.73, "optB88-vdW": -0.89, "rev-vdW-DF2": -0.6, "ωB97M-V": -0.79}, "agreement": "The slab's 5 methods with dispersion agree on the sign, and span 0.29 eV, or 44% of r²SCAN+rVV10's value."}, "held_by": "no bond or hydrogen bond, going by distances", "shortest_distances_Å": {"its H to an inhibitor's H": 2.21}, "height_of_its_Hf_above_the_undisturbed_layer's_highest_heavy_atom_Å": 1.9, "bader_charge_of_the_bound_molecule_e": -0.01}, "reactions": [{"sort": "exchange of its Me with the face's O–H", "equation": "O–H* + HfCp₂Me₂ → O–Hf(C₅H₅)₂Me* + CH₄"}, {"sort": "exchange of its C₅H₅ with the face's O–H", "equation": "O–H* + HfCp₂Me₂ → O–Hf(C₅H₅)Me₂* + CpH"}, {"sort": "an attack at the O that anchors the inhibitor, with a ligand going to the face's Hf", "equation": "[C₅H₁₃O₂Si]* + HfCp₂Me₂ → Me* + [C₅H₁₃O₂Si]Hf(C₅H₅)₂Me*", "outcome": "Its products didn't keep their bonds as DFT relaxed them."}], "not_searched": ["The clean face's reaction HfCp₂Me₂ → Hf(C₅H₅)₂Me* + Me* wasn't searched here."], "rates": {"celsius": [150, 250, 350], "gas_pressure_Pa": 10, "log10_collisions_with_a_site_per_second": [4.1, 4.1, 4.1], "the_whole_molecule": {"vibrations": "estimated", "entropy_of_adsorption_J_per_mol_K_at_250_C_and_1_bar": -190, "desorption": {"log10_prefactor_per_second_at_250_C": 17.8, "arrhenius_activation_energy_eV_at_250_C": {"r²SCAN+rVV10": 0.55, "optB88-vdW": 0.78, "HSE06-D3(BJ)": 0.62, "ωB97M-V": 0.68}, "log10_rate_constant_per_second": {"r²SCAN+rVV10": [11.2, 12.5, "at once"], "rev-vdW-DF2": [11.9, "at once", "at once"], "optB88-vdW": [8.5, 10.3, 11.5], "HSE06-D3(BJ)": [10.4, 11.9, 12.8], "ωB97M-V": [9.7, 11.3, 12.3], "spread": [3.4, null, null]}}, "log10_share_of_sites_taken_if_it_did_not_react": {"r²SCAN+rVV10": [-7.1, -8.4, -9.3], "rev-vdW-DF2": [-7.8, -9.0, -9.8], "optB88-vdW": [-4.3, -6.2, -7.4], "HSE06-D3(BJ)": [-6.3, -7.8, -8.7], "ωB97M-V": [-5.6, -7.2, -8.2], "spread": [3.5, 2.8, 2.4]}}, "reactions": [{"equation": "O–H* + HfCp₂Me₂ → O–Hf(C₅H₅)₂Me* + CH₄"}, {"equation": "O–H* + HfCp₂Me₂ → O–Hf(C₅H₅)Me₂* + CpH"}]}}, "on_the_layer_with_one_molecule_missing": {"the_layer_alone": {"room_above_the_roomiest_site_Å": 4.0, "gap_eV": {"r²SCAN+rVV10": 4.29, "HSE06-D3(BJ)": 5.03}, "band_edges_from_the_vacuum_eV": {"r²SCAN+rVV10": {"highest_filled": -4.99, "lowest_empty": -0.7}, "HSE06-D3(BJ)": {"highest_filled": -5.66, "lowest_empty": -0.63}}, "dipole_e_Å": 0.9}, "binding": {"value": {"quantity": "adsorption energy of the whole precursor, which is negative where it binds", "eV": {"r²SCAN+rVV10": -1.04, "HSE06-D3(BJ)": -1.15, "optB88-vdW": -1.27, "rev-vdW-DF2": -0.91, "ωB97M-V": -1.19}, "agreement": "The slab's 5 methods with dispersion agree on the sign, and span 0.36 eV, or 35% of r²SCAN+rVV10's value."}, "held_by": "no bond or hydrogen bond, going by distances", "shortest_distances_Å": {"its H to the face's O": 2.3}, "height_of_its_Hf_above_the_undisturbed_layer's_highest_heavy_atom_Å": 0.6, "bader_charge_of_the_bound_molecule_e": 0.0}, "reactions": [{"sort": "exchange of its Me with the face's O–H", "equation": "O–H* + HfCp₂Me₂ → O–Hf(C₅H₅)₂Me* + CH₄"}, {"sort": "exchange of its C₅H₅ with the face's O–H", "equation": "O–H* + HfCp₂Me₂ → O–Hf(C₅H₅)Me₂* + CpH"}, {"sort": "an attack across the Si–O bond that anchors the inhibitor", "equation": "O–[C₅H₁₃O₂Si]* + HfCp₂Me₂ → O–Hf(C₅H₅)₂Me* + [C₅H₁₃O₂Si]Me*", "outcome": "DFT converged a saddle. On the way in between the inhibitors, the potential found no hump that lay above both its own top of the reaction and a level 1.1 eV under the gas.", "doubts": ["Some of these results are doubtful; see the notes after them."], "values": [{"quantity": "energy of the saddle, from the layer and the gas apart", "eV": {"r²SCAN+rVV10": 1.19, "HSE06-D3(BJ)": 1.19, "optB88-vdW": 1.03, "rev-vdW-DF2": 1.34, "ωB97M-V": 0.94}, "agreement": "The slab's 5 methods with dispersion agree on the sign, and span 0.40 eV, or 34% of r²SCAN+rVV10's value."}, {"quantity": "barrier, from the bound precursor to the saddle", "eV": {"r²SCAN+rVV10": 2.23, "HSE06-D3(BJ)": 2.34, "optB88-vdW": 2.31, "rev-vdW-DF2": 2.25, "ωB97M-V": 2.13}, "agreement": "The slab's 5 methods with dispersion span 0.21 eV, or 9% of r²SCAN+rVV10's value."}, {"quantity": "reaction energy with all the products on the surface, from the layer and the gas apart", "eV": {"r²SCAN+rVV10": -0.24, "HSE06-D3(BJ)": -0.33, "optB88-vdW": -0.57, "rev-vdW-DF2": -0.12, "ωB97M-V": -0.48}, "agreement": "The slab's 5 methods with dispersion agree on the sign, and span 0.45 eV, or 187% of r²SCAN+rVV10's value."}], "states": [{"state": "the reaction's top", "energy_eV": 1.19, "lengths_Å": {"Si125–C167": 2.33, "Hf146–O102": 3.22, "Si125–O102": 1.68, "Hf146–C167": 2.52}, "height_of_its_Hf_above_the_undisturbed_layer's_highest_heavy_atom_Å": 0.0, "other_changes_among_the_surface's_own_bonds": "O99–Si125 formed, and Hf74–O121 parted", "bonded_neighbours_Å": {"O102": "Si125 1.68, Hf55 1.99", "Si125": "O102 1.68, O137 1.79, O142 1.80, O99 2.03, C128 1.94, C167 2.33", "Hf146": "O137 2.30, 12 C at 2.30 to 2.63", "C167": "H170 1.09, H168 1.10, H169 1.10, Si125 2.33, Hf146 2.52"}, "bader_charges_e": {"O102": -1.49, "Si125": 3.14, "Hf146": 2.26, "C167": -0.55}, "gap_eV": {"r²SCAN+rVV10": 3.84, "HSE06-D3(BJ)": 4.76}, "dipole_e_Å": 0.51}, {"state": "the products on the surface", "energy_eV": -0.24, "lengths_Å": {"Si125–C167": 1.82, "Hf146–O102": 1.96, "Si125–O102": 4.41, "Hf146–C167": 3.89}, "height_of_its_Hf_above_the_undisturbed_layer's_highest_heavy_atom_Å": -0.5, "other_changes_among_the_surface's_own_bonds": "Hf74–O121 parted", "bonded_neighbours_Å": {"O102": "Hf146 1.96, Hf55 2.07", "Hf146": "O102 1.96, 11 C at 2.27 to 2.67", "C167": "H168 1.09, H170 1.09, H169 1.09, Si125 1.82"}, "bader_charges_e": {"O102": -1.29, "Si125": 3.13, "Hf146": 2.28, "C167": -0.81}, "gap_eV": {"r²SCAN+rVV10": 3.97, "HSE06-D3(BJ)": 4.8}, "dipole_e_Å": 0.55}], "notes_on_the_results": {"doubts": ["Its saddle wasn't followed down to the reactants and the products."]}}], "not_searched": ["The clean face's reaction HfCp₂Me₂ → Hf(C₅H₅)₂Me* + Me* wasn't searched here."], "rates": {"celsius": [150, 250, 350], "gas_pressure_Pa": 10, "log10_collisions_with_a_site_per_second": [4.1, 4.1, 4.1], "the_whole_molecule": {"vibrations": "estimated", "entropy_of_adsorption_J_per_mol_K_at_250_C_and_1_bar": -190, "desorption": {"log10_prefactor_per_second_at_250_C": 17.8, "arrhenius_activation_energy_eV_at_250_C": {"r²SCAN+rVV10": 0.93, "rev-vdW-DF2": 0.8, "optB88-vdW": 1.16, "HSE06-D3(BJ)": 1.03, "ωB97M-V": 1.08}, "log10_rate_constant_per_second": {"r²SCAN+rVV10": [6.7, 8.9, 10.3], "rev-vdW-DF2": [8.2, 10.1, 11.3], "optB88-vdW": [4.0, 6.6, 8.4], "HSE06-D3(BJ)": [5.5, 7.8, 9.4], "ωB97M-V": [4.9, 7.4, 9.1], "spread": [4.2, 3.5, 2.9]}}, "log10_share_of_sites_taken_if_it_did_not_react": {"r²SCAN+rVV10": [-2.6, -4.8, -6.2], "rev-vdW-DF2": [-4.1, -6.0, -7.2], "optB88-vdW": [-0.2, -2.5, -4.3], "HSE06-D3(BJ)": [-1.3, -3.7, -5.4], "ωB97M-V": [-0.8, -3.3, -5.0], "spread": [3.9, 3.5, 2.9]}}, "reactions": [{"equation": "O–H* + HfCp₂Me₂ → O–Hf(C₅H₅)₂Me* + CH₄"}, {"equation": "O–H* + HfCp₂Me₂ → O–Hf(C₅H₅)Me₂* + CpH"}, {"equation": "O–[C₅H₁₃O₂Si]* + HfCp₂Me₂ → O–Hf(C₅H₅)₂Me* + [C₅H₁₃O₂Si]Me*, where the inhibitor's group is in square brackets", "note": "By r²SCAN+rVV10 at 350 °C its product mostly falls back, so its rate rests on the assumed further step, and would be higher if that is quicker.", "vibrations": "estimated", "over_its_transition_state_from_the_bound_molecule": {"log10_prefactor_per_second_at_250_C": 10.9, "log10_rate_constant_per_second": {"r²SCAN+rVV10": [-15.9, -10.8, -7.3], "rev-vdW-DF2": [-16.2, -11.1, -7.5], "optB88-vdW": [-16.9, -11.6, -8.0], "HSE06-D3(BJ)": [-17.3, -11.9, -8.2], "ωB97M-V": [-14.8, -9.9, -6.6], "spread": [2.5, 2.0, 1.6]}}, "log10_rate_per_site_per_second_if_it_were_the_only_reaction": {"r²SCAN+rVV10": [-18.5, -15.6, -14.6], "rev-vdW-DF2": [-20.3, -17.1, -15.6], "optB88-vdW": [-17.1, -14.1, -12.5], "HSE06-D3(BJ)": [-18.6, -15.6, -14.0], "ωB97M-V": [-15.7, -13.3, -12.7], "spread": [4.6, 3.8, 3.1]}}]}}, "run_times": ["annealing of the layer with the learned potential PET-MAD and D3(BJ), 2 runs (145 to 165 atoms): 1,157 to 1,315 s each on 16 vCPUs (AMD EPYC).", "search for the precursor's poses on the layer with the learned potential PET-MAD and D3(BJ), 2 runs (174 to 194 atoms): 1,020 to 1,065 s each on 16 vCPUs (AMD EPYC).", "search for the precursor's reaction in the layer with the learned potential PET-MAD and D3(BJ), 8 runs (174 to 194 atoms): 1,671 to 3,744 s each on 16 vCPUs (AMD EPYC, Intel Xeon).", "r²SCAN+rVV10 relaxation of a molecule in the DFT code, with the learned potential PET-MAD choosing the steps (29 atoms): 43 s on 16 vCPUs (AMD EPYC).", "r²SCAN+rVV10 single point of a molecule in the DFT code, with a search for lower electronic states (29 atoms): 41 s on 16 vCPUs (AMD EPYC).", "r²SCAN+rVV10 relaxation, with the learned potential PET-MAD choosing the steps, 20 runs (145 to 194 atoms): 28 to 577 s each on 16 vCPUs (AMD EPYC, Intel Xeon).", "anneals by molecular dynamics, and relaxations with a learned potential, and not DFT, 6 runs (174 to 194 atoms): 139 to 240 s each on one shared H100.", "r²SCAN+rVV10 single point, with a search for lower electronic states, 14 runs (145 to 194 atoms): 154 to 967 s each on 16 vCPUs (AMD EPYC, Intel Xeon).", "r²SCAN+rVV10 held relaxation, with the learned potential PET-MAD choosing the steps, 2 runs (194 atoms): 198 to 266 s each on 16 vCPUs (AMD EPYC, Intel Xeon).", "rev-vdW-DF2 single point, with a search for lower electronic states, 2 runs (145 to 165 atoms): 71 to 127 s each on 16 vCPUs (AMD EPYC, Intel Xeon).", "optB88-vdW single point, with a search for lower electronic states, 2 runs (145 to 165 atoms): 65 to 92 s each on 16 vCPUs (AMD EPYC).", "HSE06-D3(BJ) single point, with a search for lower electronic states (165 atoms): 535 s on 16 vCPUs (AMD EPYC).", "ωB97M-V single point, with a search for lower electronic states (165 atoms): 1,956 s on 16 vCPUs (AMD EPYC).", "rev-vdW-DF2 single point of a molecule in the DFT code, with a search for lower electronic states (29 atoms): 24 s on 16 vCPUs (AMD EPYC).", "optB88-vdW single point of a molecule in the DFT code, with a search for lower electronic states (29 atoms): 30 s on 16 vCPUs (AMD EPYC).", "HSE06-D3(BJ) single point of a molecule in the DFT code, with a search for lower electronic states (29 atoms): 14 s on one H200.", "ωB97M-V single point of a molecule in the DFT code, with a search for lower electronic states (29 atoms): 17 s on one H200.", "rev-vdW-DF2 single points on 3 structures in the DFT code, with a search for lower electronic states (194 atoms): 667 s on 16 vCPUs (Intel Xeon).", "optB88-vdW single points on 3 structures in the DFT code, with a search for lower electronic states (194 atoms): 373 s on 16 vCPUs (Intel Xeon).", "HSE06-D3(BJ) single points on 3 structures in the DFT code, with a search for lower electronic states (194 atoms): 1,724 s on 16 vCPUs (AMD EPYC).", "ωB97M-V single points on 3 structures in the DFT code, with a search for lower electronic states (194 atoms): 8,394 s on 16 vCPUs (AMD EPYC).", "r²SCAN+rVV10 search for a saddle in the DFT code, with the learned potential PET-MAD choosing the steps, 4 runs (174 atoms): 193 to 1,009 s each on 16 vCPUs (Intel Xeon).", "r²SCAN+rVV10 relaxation of a molecule in the DFT code, with the learned potential PET-MAD choosing the steps, 2 runs (5 to 11 atoms): 27 to 29 s each on 8 vCPUs (AMD EPYC).", "r²SCAN+rVV10 single point of a molecule in the DFT code, with a search for lower electronic states, 2 runs (5 to 11 atoms): 23 to 53 s each on 8 vCPUs (AMD EPYC).", "HSE06-D3(BJ) single point, with a search for lower electronic states (145 atoms): 25 s on one H100.", "ωB97M-V single point, with a search for lower electronic states (145 atoms): 50 s on one H100.", "rev-vdW-DF2 single point of a molecule in the DFT code, with a search for lower electronic states, 2 runs (5 to 11 atoms): 16 to 24 s each on 8 vCPUs (AMD EPYC).", "optB88-vdW single point of a molecule in the DFT code, with a search for lower electronic states, 2 runs (5 to 11 atoms): 17 s each on 8 vCPUs (AMD EPYC).", "HSE06-D3(BJ) single point of a molecule in the DFT code, with a search for lower electronic states, 2 runs (5 to 11 atoms): 14 to 21 s each on 8 vCPUs (AMD EPYC).", "ωB97M-V single point of a molecule in the DFT code, with a search for lower electronic states, 2 runs (5 to 11 atoms): 60 to 65 s each on 8 vCPUs (AMD EPYC).", "rev-vdW-DF2 single points on 9 structures in the DFT code, with a search for lower electronic states (174 atoms): 665 s on 16 vCPUs (AMD EPYC).", "optB88-vdW single points on 9 structures in the DFT code, with a search for lower electronic states (174 atoms): 805 s on 16 vCPUs (AMD EPYC).", "HSE06-D3(BJ) single points on 9 structures in the DFT code, with a search for lower electronic states (174 atoms): 10,004 s on 16 vCPUs (Intel Xeon).", "ωB97M-V single points on 9 structures in the DFT code, with a search for lower electronic states (174 atoms): 19,486 s on 16 vCPUs (AMD EPYC).", "r²SCAN+rVV10 force constants by finite differences in the DFT code, 5 runs (29 to 174 atoms): 187 to 3,316 s each on 16 vCPUs (AMD EPYC, Intel Xeon)."]}